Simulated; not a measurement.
{"formula": "Ca3SiO5", "space_group": "R3m", "property": "point defect", "of": {"defect": "Cl on O's site", "site": ["O", "3a", 0, 0, 0.8294]}, "method": {"name": "r²SCAN supercell at one k-point, searched from several starting structures in PBEsol, corrected for its size, and set against HSE06's band edges", "program": "VASP 6.6.1, with our DFT code for the band edges and the permittivity, and pydefect 0.10.1 for the correction", "known_error": "Twenty donors' levels were 0.15 eV from measured ones on average, but the seven deeper than 0.1 eV were 0.4 off and the worst 1.4; formation energies were 0.5 eV off for Schottky and Frenkel pairs, nearly all in halides, and a like calculation of neutral oxygen vacancies was 0.8 eV off."}, "notes": ["Charges from +1 to −1 were calculated, in a supercell of 108 atoms whose images lie 11.7 Å apart. There, at one mean-value k-point, away from Γ, VASP relaxed ten defect structures with PBEsol, and then, with r²SCAN, the best at each charge that the defect held. A relaxation stops, often at its first step in the second functional, once it is predicted to gain under 4 meV more in the first or 8 meV in the second, and that gain is counted. One that runs out of steps may have up to 50 meV left. The size correction (after Kumagai and Oba) uses a static permittivity of 8.9 to 10.8 by axis. Of three sites it is on the one that is lowest at a charge of +1, by 0.83 and 1.59 eV in PBEsol. Its other charges were started only there, and on another site its levels may differ. Of the nine sites that O has, only three were calculated.", "The remaining notes are on the crystal's structure and ground state.", "The gap in r²SCAN is typically 20 to 30% too narrow, by our tests."], "caution": "Some of these results are doubtful; see the notes after them.", "values": {"host_band_gap_eV": 4.82, "stable_charges": [1, 0], "further_charges_may_be_stable": true, "transition_levels": [{"charges": "+1/0", "above_valence_band_eV": 4.75, "below_conduction_band_eV": 0.07, "kind": "shallow donor"}], "formation_energy_with_fermi_level_at_valence_band_top_eV": {"+1": -1.96, "0": 2.79}, "formation_energy_with_fermi_level_in_mid_gap_eV": 0.45, "growth_for_these_energies": {"favours_the_defect": "most", "chemical_potentials_from_elements_at_0_K_eV": {"Cl": -3.56, "O": -5.2}, "in_equilibrium_with": ["the phases into which the crystal would decompose, in its place", "solid CaO from the Materials Project", "solid CaSi₂ from the Materials Project", "solid Ca₃SiO₄Cl₂ from the Materials Project"]}}, "structure": {"cell": {"a": 7.118, "c": 25.142}, "sites": [["Ca", "9b", 0.1505, 0.8495, 0], ["Ca", "9b", 0.1663, 0.8337, 0.7769], ["Ca", "9b", 0.1828, 0.8172, 0.5547], ["Si", "3a", 0, 0, 0.2239], ["Si", "3a", 0, 0, 0.4379], ["Si", "3a", 0, 0, 0.6587], ["O", "3a", 0, 0, 0.059], ["O", "3a", 0, 0, 0.1595], ["O", "3a", 0, 0, 0.3721], ["O", "3a", 0, 0, 0.5928], ["O", "3a", 0, 0, 0.8294], ["O", "3a", 0, 0, 0.945], ["O", "9b", 0.1239, 0.8761, 0.6815], ["O", "9b", 0.125, 0.875, 0.4599], ["O", "9b", 0.208, 0.792, 0.9109]], "relaxed_in": "r²SCAN", "starting_structure": "a calculated one from the Materials Project"}, "ground_state": {"method": "r²SCAN", "program": "our DFT code", "energy_above_hull_meV_per_atom": 52, "magnetic_order": "none"}, "notes_on_the_results": {"notes": ["The perfect crystal gains by a distortion that a defect or a carrier set off in another calculation, so it is probably unstable at 0 K, and these numbers are for the undistorted form.", "Aligned by the mean electrostatic potential, HSE06's valence-band top lies 0.74 eV below r²SCAN's, and its conduction-band bottom 0.28 eV above r²SCAN's, whose gap is 3.80 eV with the supercell's settings. Unless it is said below, a deep level stays put while those edges move, so its depth changes by that edge's shift.", "The level (+1/0) is shallow: no deeper state of its electron was found by a search that began in PBEsol, and a hydrogen-like model with a calculated band mass of 0.49 free-electron masses binds it by roughly 0.074 eV.", "At a charge of +1, it has 6 Ca at 2.63 to 2.66 Å and 4 O at 2.72 to 2.91 Å, where O had 6 Ca at 2.37 to 2.44 Å and 4 O at 2.72 to 2.91 Å.", "These energies put the crystal 52 meV per atom above its competing phases of other formulas, so it is taken as level with them, which narrows the chemical potentials' range or fixes them.", "At a charge of −1 the extra electrons spread widely from each of the search's usual starting structures that settled in PBEsol, whose conduction band lies too low. So four distorted starting structures were relaxed again at a k-point where that band lies 0.40 eV higher. None gave a settled structure with those electrons localised in the gap. A DX centre isn't ruled out.", "Cl₂ and O₂ are taken as no richer than at 1000 K and 1 bar, and all else is at 0 K. With the Fermi level less than 1.96 eV above the valence-band top its energy is below zero, so it would form until it had pushed the Fermi level back. No growth is in equilibrium with so unstable a crystal. Its own atoms' chemical potentials are on average 0.05 eV higher than those that are used, and one element's may be several times that, which would shift the formation energies, but not the levels.", "Only the nearest neighbours are listed, so longer bonds may be left out. HSE06 often makes so wide a gap too narrow, by a few tenths of an eV or, in the widest, by over 2 eV, so levels may lie further from one edge or both than is given, and one just inside the true gap may be missed. The edges' error also passes into the formation energies of charged states, and of those with a shallow or localised carrier.", "The remaining notes are on the crystal's structure and ground state.", "Another structure of this formula, one from the Materials Project in space group P-1, lies 36 meV per atom below the crystal."]}, "run_times": {"this_property": ["Our DFT code, r²SCAN single point (27 atoms, 25 k-points): 12 s on 4 vCPUs (AMD EPYC).", "Our DFT code, HSE06 single point (27 atoms, 16 k-points): 40 s on 16 vCPUs (AMD EPYC).", "Our DFT code, r²SCAN single point with band energies (27 atoms, 4×4×4 k-mesh, bands at 4 k-points): 22 s on 4 vCPUs (AMD EPYC).", "Our DFT code, r²SCAN DFPT Γ-point phonons, permittivity and Born charges with their ground state (27 atoms, 25 k-points, further k-points of its own for the field's response): 68 s on 16 vCPUs (AMD EPYC).", "pydefect, finite-size charge corrections, 9 runs: 2 to 3 s each on 4 vCPUs (AMD EPYC), summing to 19 s.", "Its runs, timed or not, include those on the perfect crystal, and any on an element, but not those behind its hull of competing phases."]}}